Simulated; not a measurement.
{"formula": "CuZnGaSe3", "space_group": "Cm", "property": "surface energy and band edges", "of": {"face": "(1 0 0)", "terminations": ["CuSe, with GaSe at 1.95 Å beneath it as cut", "ZnSe, with GaSe at 2.04 Å beneath it as cut"]}, "method": {"name": "r²SCAN on a slab", "program": "dft"}, "notes": ["The cut breaks 4.5 Cu–Se (2.42 Å) and 4.5 Zn–Se (2.43 Å) bonds per nm², for the two new faces together.", "The slab's two sides differ, so its energy and stress are their means, and any pair of numbers is in the order of the terminations.", "The slab is bare and stoichiometric. A learned potential (PET-OMat) chose its cut.", "The remaining notes are on the crystal's structure and ground state.", "r²SCAN puts Cu's and Ag's filled d levels too high, so such a compound's gap is typically 0.6 to 1.1 eV too narrow, and can close."], "caution": "Some of these results are doubtful; see the notes after them.", "structure": {"cell": {"a": 13.153, "b": 3.971, "c": 5.63, "beta": 115.33}, "sites": [["Cu", "2a", 0, 0, 0], ["Zn", "2a", 0.3358, 0, 0.3422], ["Ga", "2a", 0.6635, 0, 0.6838], ["Se", "2a", 0.1636, 0, 0.4212], ["Se", "2a", 0.4996, 0, 0.763], ["Se", "2a", 0.8347, 0, 0.0857]], "relaxed_in": "r²SCAN", "starting_structure": "a calculated one from the Materials Project", "slab": {"atoms": 24, "thickness_A": 23.8, "surface_cell": {"a": 3.97, "b": 5.63, "gamma": 90.0}}}, "values": {"mean_surface_energy_J_per_m2": null, "ionisation_energy_eV": null, "electron_affinity_eV": null}, "ground_state": {"method": "r²SCAN", "program": "dft", "energy_above_hull_meV_per_atom": 15, "magnetic_order": "none"}, "notes_on_the_results": {"notes": ["As cut, the slab seems to have an electric field inside, from a polar cut or from charge that passes between its sides, and it wasn't relaxed. Another termination of this face needn't have one. Such a field tilts a slab's levels, and makes its energy depend on its thickness. So its figures are unreliable, and none is given as a value."], "on_the_method": {"known_error": "None applies, since it gives no value."}}, "run_times": {"this_property": ["The learned potential PET-OMat, first guess at the structure, which DFT may not use (6 atoms): 8 s on 4 vCPUs (Intel Xeon).", "The learned potential PET-OMat, screening and relaxations of candidate slabs, 5 runs (at most 128 atoms): from 33 s (1 face) to 3.1 min (15 faces) on 16 vCPUs, summing to 6.0 min.", "r²SCAN relaxation in a fixed cell (36 atoms, 8 k-points, cell with vacuum, 4 steps): 4 s on one H100 GPU.", "r²SCAN relaxation in a fixed cell (54 atoms, 8 k-points, cell with vacuum, 5 steps): 95 s on 16 vCPUs (AMD EPYC).", "r²SCAN single point, 18 runs: from 15 s (12 atoms, 140 k-points) to 4.7 min (48 atoms, 56 k-points, cell with vacuum) on 16 vCPUs, summing to 28 min.", "r²SCAN single point, 6 runs: from 19 s (6 atoms, 255 k-points) to 2.4 min (6 atoms, 1,540 k-points) on 4 vCPUs, summing to 5.1 min.", "r²SCAN single point with band energies (54 atoms, 15 k-points, bands at 22 k-points, cell with vacuum): 2.7 min on 16 vCPUs (AMD EPYC).", "r²SCAN single point with band energies, 2 runs (6 atoms, 135 k-points, bands at 1 k-point): 11 to 12 s each on 4 vCPUs (AMD EPYC).", "HSE06 single point with band energies (6 atoms, 135 k-points, bands at 3 k-points): 32 s on 16 vCPUs (AMD EPYC).", "HSE06 single point (36 atoms, 6 k-points, cell with vacuum): 21 min on 16 vCPUs (AMD EPYC).", "Together these used 16 vCPU-hours and 4 s of an H100.", "These runs were for 7 cuts of its faces together."]}}